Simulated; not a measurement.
{"series": "Core levels after adsorption of ZrCp(NMe2)3 on bare oxides", "what_changes": "the oxide", "about": "These values are gathered from the members' own records, and the series may have further members that aren't given here. A pair of members is compared in the methods that have both. The methods disagree on it if two put it in opposite orders, each by more than any stated margin, and it's otherwise too close to tell if one is within that margin. Signs are counted likewise. A percentage is null where the mean size is within the margin. Agreement between methods doesn't show that they're right.", "quantities": [{"quantity": "Zr 3d5/2 binding energy from the clean face's vacuum level, in eV", "methods_and_checks": ["Plane-wave PAW DFT in VASP 6.6.1, as the difference of total energies with and without a core hole, corrected on a surface for the hole's periodic images. Each functional takes the same structure, which r²SCAN+rVV10 in our DFT code relaxed, mostly from a learned potential's proposal. Each element's binding energies are tied to one measured line, so the functionals' agreement on their size shows little, and it's their changes between members that test them. The runs have a frozen core, and on our test molecules r²SCAN's 2p shifts of Al, Si, P and S were on average 6 to 7% larger than all-electron PySCF's, by up to 0.6 eV, and some metals' were off by as large a share or more. A small shift whose initial- and final-state parts nearly cancel can be off by a larger one. A member with unlike atoms of an element gives the sort that its note names. Unless the quantity names an element, that atom can be of another element from one member to the next, as the one that binds comes first. Outside metals each face has its own zero, its vacuum level, so a change of binding energy between faces includes that of their potentials, and spectra wouldn't show it as it stands. Members can differ in their site and coverage, and their own records have the known errors."], "members": [{"member": "bare MgO(100)", "note": "3d5/2 of Zr in ZrCp(NMe2)3, bonded to 3 N and 5 C, and to O of the surface; its sort is unchecked against measurements", "r²SCAN": 185.6, "HSE06": 185.58, "PBEsol": 185.3}, {"member": "bare α-Al₂O₃(0001)", "note": "3d5/2 of Zr in ZrCp(NMe2)3, bonded to 3 N and C, and to 3 O of the surface; its own record has a doubt; its sort is unchecked against measurements", "r²SCAN": 186.78, "HSE06": 186.84, "PBEsol": 186.43}, {"member": "bare monoclinic ZrO₂(-111)", "note": "3d5/2 of Zr in ZrCp(NMe2)3, bonded to 3 N, H and 5 C, and to O of the surface; its own record has a doubt; its sort is unchecked against measurements", "r²SCAN": 186.84, "HSE06": 186.85, "PBEsol": 186.53}, {"member": "bare monoclinic HfO₂(-111)", "note": "3d5/2 of Zr in ZrCp(NMe2)3, bonded to 3 N and 5 C, and to 2 O of the surface; its sort is unchecked against measurements", "r²SCAN": 186.22, "HSE06": 186.17, "PBEsol": 185.92}], "agreement": {"margin": 0.1, "all methods": {"on_each_member's_sign": {"agree": 4, "disagree": 0}, "on_each_pair's_order": {"agree": 5, "disagree": 0, "too_close_to_tell": 1}}, "HSE06 against r²SCAN": {"on_each_member's_sign": {"agree": 4, "disagree": 0}, "on_each_pair's_order": {"agree": 5, "disagree": 0, "too_close_to_tell": 1}, "mean_difference": 0.0, "mean_absolute_difference_as_percent_of_the_mean_size": 0.0, "mean_absolute_difference_in_changes_between_members_as_percent_of_their_mean_size": 8.4}, "PBEsol against r²SCAN": {"on_each_member's_sign": {"agree": 4, "disagree": 0}, "on_each_pair's_order": {"agree": 5, "disagree": 0, "too_close_to_tell": 1}, "mean_difference": -0.315, "mean_absolute_difference_as_percent_of_the_mean_size": 0.2, "mean_absolute_difference_in_changes_between_members_as_percent_of_their_mean_size": 3.7}}}, {"quantity": "shift from free ZrCp(NMe2)3's Zr bonded to 3 N and 5 C, in eV", "methods_and_checks": ["Plane-wave PAW DFT in VASP 6.6.1, as the difference of total energies with and without a core hole, corrected on a surface for the hole's periodic images. Each functional takes the same structure, which r²SCAN+rVV10 in our DFT code relaxed, mostly from a learned potential's proposal. Each element's binding energies are tied to one measured line, so the functionals' agreement on their size shows little, and it's their changes between members that test them. The runs have a frozen core, and on our test molecules r²SCAN's 2p shifts of Al, Si, P and S were on average 6 to 7% larger than all-electron PySCF's, by up to 0.6 eV, and some metals' were off by as large a share or more. A small shift whose initial- and final-state parts nearly cancel can be off by a larger one. A member with unlike atoms of an element gives the sort that its note names. Unless the quantity names an element, that atom can be of another element from one member to the next, as the one that binds comes first. Outside metals each face has its own zero, its vacuum level, so a change of binding energy between faces includes that of their potentials, and spectra wouldn't show it as it stands. Members can differ in their site and coverage, and their own records have the known errors."], "members": [{"member": "bare MgO(100)", "note": "3d5/2 of Zr in ZrCp(NMe2)3, bonded to 3 N and 5 C, and to O of the surface; counted from free ZrCp(NMe2)3's Zr bonded to 3 N and 5 C; its sort is unchecked against measurements", "HSE06": 0.18, "PBEsol": 0.11}, {"member": "bare α-Al₂O₃(0001)", "note": "3d5/2 of Zr in ZrCp(NMe2)3, bonded to 3 N and C, and to 3 O of the surface; counted from free ZrCp(NMe2)3's Zr bonded to 3 N and 5 C; its own record has a doubt; its sort is unchecked against measurements", "r²SCAN": 1.32, "HSE06": 1.44, "PBEsol": 1.24}, {"member": "bare monoclinic ZrO₂(-111)", "note": "3d5/2 of Zr in ZrCp(NMe2)3, bonded to 3 N, H and 5 C, and to O of the surface; counted from free ZrCp(NMe2)3's Zr bonded to 3 N and 5 C; its own record has a doubt; its sort is unchecked against measurements", "r²SCAN": 1.38, "HSE06": 1.45, "PBEsol": 1.34}, {"member": "bare monoclinic HfO₂(-111)", "note": "3d5/2 of Zr in ZrCp(NMe2)3, bonded to 3 N and 5 C, and to 2 O of the surface; counted from free ZrCp(NMe2)3's Zr bonded to 3 N and 5 C; its sort is unchecked against measurements", "r²SCAN": 0.76, "HSE06": 0.77, "PBEsol": 0.73}]}, {"quantity": "N 1s binding energy from the clean face's vacuum level, in eV", "methods_and_checks": ["Plane-wave PAW DFT in VASP 6.6.1, as the difference of total energies with and without a core hole, corrected on a surface for the hole's periodic images. Each functional takes the same structure, which r²SCAN+rVV10 in our DFT code relaxed, mostly from a learned potential's proposal. Each element's binding energies are tied to one measured line, so the functionals' agreement on their size shows little, and it's their changes between members that test them. The runs have a frozen core, and on our test molecules r²SCAN's 2p shifts of Al, Si, P and S were on average 6 to 7% larger than all-electron PySCF's, by up to 0.6 eV, and some metals' were off by as large a share or more. A small shift whose initial- and final-state parts nearly cancel can be off by a larger one. A member with unlike atoms of an element gives the sort that its note names. Unless the quantity names an element, that atom can be of another element from one member to the next, as the one that binds comes first. Outside metals each face has its own zero, its vacuum level, so a change of binding energy between faces includes that of their potentials, and spectra wouldn't show it as it stands. Members can differ in their site and coverage, and their own records have the known errors."], "members": [{"member": "bare MgO(100)", "note": "1s of N in ZrCp(NMe2)3, bonded to 2 C and Zr, and to Mg of the surface; its sort is unchecked against measurements", "r²SCAN": 402.33, "HSE06": 402.34, "PBEsol": 402.5}, {"member": "bare α-Al₂O₃(0001)", "note": "1s of N in ZrCp(NMe2)3, bonded to 2 C and Zr, and to Al of the surface; its own record has a doubt; its sort is unchecked against measurements", "r²SCAN": 403.27, "HSE06": 403.35, "PBEsol": 403.45}, {"member": "bare monoclinic ZrO₂(-111)", "note": "1s of N in ZrCp(NMe2)3, bonded to 2 C and Zr, and to Zr of the surface; its own record has a doubt; its sort is unchecked against measurements", "r²SCAN": 403.27, "HSE06": 403.37, "PBEsol": 403.45}, {"member": "bare monoclinic HfO₂(-111)", "note": "1s of N in ZrCp(NMe2)3, bonded to 2 C and Zr, and to Hf of the surface; the mean of 1 at 402.89 and 1 at 403.20 in r²SCAN; its sort is unchecked against measurements", "r²SCAN": 403.05, "HSE06": 403.12, "PBEsol": 403.21}], "agreement": {"margin": 0.1, "all methods": {"on_each_member's_sign": {"agree": 4, "disagree": 0}, "on_each_pair's_order": {"agree": 5, "disagree": 0, "too_close_to_tell": 1}}, "HSE06 against r²SCAN": {"on_each_member's_sign": {"agree": 4, "disagree": 0}, "on_each_pair's_order": {"agree": 5, "disagree": 0, "too_close_to_tell": 1}, "mean_difference": 0.065, "mean_absolute_difference_as_percent_of_the_mean_size": 0.0, "mean_absolute_difference_in_changes_between_members_as_percent_of_their_mean_size": 9.2}, "PBEsol against r²SCAN": {"on_each_member's_sign": {"agree": 4, "disagree": 0}, "on_each_pair's_order": {"agree": 5, "disagree": 0, "too_close_to_tell": 1}, "mean_difference": 0.172, "mean_absolute_difference_as_percent_of_the_mean_size": 0.0, "mean_absolute_difference_in_changes_between_members_as_percent_of_their_mean_size": 2.3}}}, {"quantity": "shift from free ZrCp(NMe2)3's N bonded to 2 C and Zr, in eV", "methods_and_checks": ["Plane-wave PAW DFT in VASP 6.6.1, as the difference of total energies with and without a core hole, corrected on a surface for the hole's periodic images. Each functional takes the same structure, which r²SCAN+rVV10 in our DFT code relaxed, mostly from a learned potential's proposal. Each element's binding energies are tied to one measured line, so the functionals' agreement on their size shows little, and it's their changes between members that test them. The runs have a frozen core, and on our test molecules r²SCAN's 2p shifts of Al, Si, P and S were on average 6 to 7% larger than all-electron PySCF's, by up to 0.6 eV, and some metals' were off by as large a share or more. A small shift whose initial- and final-state parts nearly cancel can be off by a larger one. A member with unlike atoms of an element gives the sort that its note names. Unless the quantity names an element, that atom can be of another element from one member to the next, as the one that binds comes first. Outside metals each face has its own zero, its vacuum level, so a change of binding energy between faces includes that of their potentials, and spectra wouldn't show it as it stands. Members can differ in their site and coverage, and their own records have the known errors."], "members": [{"member": "bare MgO(100)", "note": "1s of N in ZrCp(NMe2)3, bonded to 2 C and Zr, and to Mg of the surface; counted from free ZrCp(NMe2)3's N bonded to 2 C and Zr (the mean of 3 such atoms, at 402.79 eV in r²SCAN, which lie from 402.59 to 402.92); its sort is unchecked against measurements", "r²SCAN": -0.46, "HSE06": -0.47, "PBEsol": -0.49}, {"member": "bare α-Al₂O₃(0001)", "note": "1s of N in ZrCp(NMe2)3, bonded to 2 C and Zr, and to Al of the surface; counted from free ZrCp(NMe2)3's N bonded to 2 C and Zr (the mean of 3 such atoms, at 402.79 eV in r²SCAN, which lie from 402.59 to 402.92); its own record has a doubt; its sort is unchecked against measurements", "r²SCAN": 0.48, "HSE06": 0.54, "PBEsol": 0.46}, {"member": "bare monoclinic ZrO₂(-111)", "note": "1s of N in ZrCp(NMe2)3, bonded to 2 C and Zr, and to Zr of the surface; counted from free ZrCp(NMe2)3's N bonded to 2 C and Zr (the mean of 3 such atoms, at 402.79 eV in r²SCAN, which lie from 402.59 to 402.92); its own record has a doubt; its sort is unchecked against measurements", "r²SCAN": 0.48, "HSE06": 0.56, "PBEsol": 0.46}, {"member": "bare monoclinic HfO₂(-111)", "note": "1s of N in ZrCp(NMe2)3, bonded to 2 C and Zr, and to Hf of the surface; the mean of 1 at 0.10 and 1 at 0.41 in r²SCAN; counted from free ZrCp(NMe2)3's N bonded to 2 C and Zr (the mean of 3 such atoms, at 402.79 eV in r²SCAN, which lie from 402.59 to 402.92); its sort is unchecked against measurements", "HSE06": 0.31, "PBEsol": 0.22}]}, {"quantity": "C 1s binding energy from the clean face's vacuum level, in eV", "methods_and_checks": ["Plane-wave PAW DFT in VASP 6.6.1, as the difference of total energies with and without a core hole, corrected on a surface for the hole's periodic images. Each functional takes the same structure, which r²SCAN+rVV10 in our DFT code relaxed, mostly from a learned potential's proposal. Each element's binding energies are tied to one measured line, so the functionals' agreement on their size shows little, and it's their changes between members that test them. The runs have a frozen core, and on our test molecules r²SCAN's 2p shifts of Al, Si, P and S were on average 6 to 7% larger than all-electron PySCF's, by up to 0.6 eV, and some metals' were off by as large a share or more. A small shift whose initial- and final-state parts nearly cancel can be off by a larger one. A member with unlike atoms of an element gives the sort that its note names. Unless the quantity names an element, that atom can be of another element from one member to the next, as the one that binds comes first. Outside metals each face has its own zero, its vacuum level, so a change of binding energy between faces includes that of their potentials, and spectra wouldn't show it as it stands. Members can differ in their site and coverage, and their own records have the known errors."], "members": [{"member": "bare MgO(100)", "note": "1s of C in ZrCp(NMe2)3, bonded to 3 H and N; its sort is unchecked against measurements", "r²SCAN": 290.01, "HSE06": 290.03, "PBEsol": 289.95}, {"member": "bare α-Al₂O₃(0001)", "note": "1s of C in ZrCp(NMe2)3, bonded to H and 2 C, and to Al of the surface; its own record has a doubt; its sort is unchecked against measurements", "r²SCAN": 289.33, "HSE06": 289.4, "PBEsol": 289.43}, {"member": "bare monoclinic ZrO₂(-111)", "note": "1s of C in ZrCp(NMe2)3, bonded to 3 H and N; its own record has a doubt; its sort is unchecked against measurements", "r²SCAN": 290.59, "HSE06": 290.65, "PBEsol": 290.55}, {"member": "bare monoclinic HfO₂(-111)", "note": "1s of C in ZrCp(NMe2)3, bonded to 3 H and N, and to Hf of the surface; its sort is unchecked against measurements", "r²SCAN": 290.95, "HSE06": 291.01, "PBEsol": 290.87}]}, {"quantity": "shift from free ZrCp(NMe2)3's C bonded to 3 H and N, in eV", "methods_and_checks": ["Plane-wave PAW DFT in VASP 6.6.1, as the difference of total energies with and without a core hole, corrected on a surface for the hole's periodic images. Each functional takes the same structure, which r²SCAN+rVV10 in our DFT code relaxed, mostly from a learned potential's proposal. Each element's binding energies are tied to one measured line, so the functionals' agreement on their size shows little, and it's their changes between members that test them. The runs have a frozen core, and on our test molecules r²SCAN's 2p shifts of Al, Si, P and S were on average 6 to 7% larger than all-electron PySCF's, by up to 0.6 eV, and some metals' were off by as large a share or more. A small shift whose initial- and final-state parts nearly cancel can be off by a larger one. A member with unlike atoms of an element gives the sort that its note names. Unless the quantity names an element, that atom can be of another element from one member to the next, as the one that binds comes first. Outside metals each face has its own zero, its vacuum level, so a change of binding energy between faces includes that of their potentials, and spectra wouldn't show it as it stands. Members can differ in their site and coverage, and their own records have the known errors."], "members": [{"member": "bare MgO(100)", "note": "1s of C in ZrCp(NMe2)3, bonded to 3 H and N; counted from free ZrCp(NMe2)3's C bonded to 3 H and N; its sort is unchecked against measurements", "r²SCAN": -0.8, "HSE06": -0.78, "PBEsol": -0.85}, {"member": "bare α-Al₂O₃(0001)", "note": "1s of C in ZrCp(NMe2)3, bonded to 3 H and N; the mean of 5 at -0.37 and 1 at 0.20 in r²SCAN; counted from free ZrCp(NMe2)3's C bonded to 3 H and N; its own record has a doubt; its sort is unchecked against measurements", "r²SCAN": -0.28, "PBEsol": -0.28}, {"member": "bare monoclinic ZrO₂(-111)", "note": "1s of C in ZrCp(NMe2)3, bonded to 3 H and N; counted from free ZrCp(NMe2)3's C bonded to 3 H and N; its own record has a doubt; its sort is unchecked against measurements", "r²SCAN": -0.22, "HSE06": -0.16, "PBEsol": -0.25}, {"member": "bare monoclinic HfO₂(-111)", "note": "1s of C in ZrCp(NMe2)3, bonded to 3 H and N, and to Hf of the surface; counted from free ZrCp(NMe2)3's C bonded to 3 H and N; its sort is unchecked against measurements", "HSE06": 0.2, "PBEsol": 0.07}]}, {"quantity": "shift from free ZrCp(NMe2)3's C bonded to H, 2 C and Zr, in eV", "methods_and_checks": ["Plane-wave PAW DFT in VASP 6.6.1, as the difference of total energies with and without a core hole, corrected on a surface for the hole's periodic images. Each functional takes the same structure, which r²SCAN+rVV10 in our DFT code relaxed, mostly from a learned potential's proposal. Each element's binding energies are tied to one measured line, so the functionals' agreement on their size shows little, and it's their changes between members that test them. The runs have a frozen core, and on our test molecules r²SCAN's 2p shifts of Al, Si, P and S were on average 6 to 7% larger than all-electron PySCF's, by up to 0.6 eV, and some metals' were off by as large a share or more. A small shift whose initial- and final-state parts nearly cancel can be off by a larger one. A member with unlike atoms of an element gives the sort that its note names. Unless the quantity names an element, that atom can be of another element from one member to the next, as the one that binds comes first. Outside metals each face has its own zero, its vacuum level, so a change of binding energy between faces includes that of their potentials, and spectra wouldn't show it as it stands. Members can differ in their site and coverage, and their own records have the known errors."], "members": [{"member": "bare MgO(100)", "note": "1s of C in ZrCp(NMe2)3, bonded to H, 2 C and Zr; counted from free ZrCp(NMe2)3's C bonded to H, 2 C and Zr; its sort is unchecked against measurements", "r²SCAN": -0.86, "HSE06": -0.88, "PBEsol": -0.86}, {"member": "bare α-Al₂O₃(0001)", "note": "1s of C in ZrCp(NMe2)3, bonded to H and 2 C, and to Al of the surface; counted from free ZrCp(NMe2)3's C bonded to H, 2 C and Zr; its own record has a doubt; its sort is unchecked against measurements", "r²SCAN": -0.49, "HSE06": -0.53, "PBEsol": -0.45}, {"member": "bare monoclinic ZrO₂(-111)", "note": "1s of C in ZrCp(NMe2)3, bonded to H, 2 C and Zr; counted from free ZrCp(NMe2)3's C bonded to H, 2 C and Zr; its own record has a doubt; its sort is unchecked against measurements", "r²SCAN": 0.27, "HSE06": 0.28}, {"member": "bare monoclinic HfO₂(-111)", "note": "1s of C in ZrCp(NMe2)3, bonded to H, 2 C and Zr; counted from free ZrCp(NMe2)3's C bonded to H, 2 C and Zr; its sort is unchecked against measurements", "r²SCAN": -0.07, "HSE06": -0.09, "PBEsol": -0.06}]}, {"quantity": "shift from the substrate's own line, of a surface atom that the species has changed, in eV", "methods_and_checks": ["Plane-wave PAW DFT in VASP 6.6.1, as the difference of total energies with and without a core hole, corrected on a surface for the hole's periodic images. Each functional takes the same structure, which r²SCAN+rVV10 in our DFT code relaxed, mostly from a learned potential's proposal. Each element's binding energies are tied to one measured line, so the functionals' agreement on their size shows little, and it's their changes between members that test them. The runs have a frozen core, and on our test molecules r²SCAN's 2p shifts of Al, Si, P and S were on average 6 to 7% larger than all-electron PySCF's, by up to 0.6 eV, and some metals' were off by as large a share or more. A small shift whose initial- and final-state parts nearly cancel can be off by a larger one. A member with unlike atoms of an element gives the sort that its note names. Unless the quantity names an element, that atom can be of another element from one member to the next, as the one that binds comes first. Outside metals each face has its own zero, its vacuum level, so a change of binding energy between faces includes that of their potentials, and spectra wouldn't show it as it stands. Members can differ in their site and coverage, and their own records have the known errors."], "members": [{"member": "bare MgO(100)", "note": "2p3/2 of surface Mg bonded to 5 O, and to N of the species; its sort is unchecked against measurements", "r²SCAN": 0.47, "HSE06": 0.52, "PBEsol": 0.44}, {"member": "bare α-Al₂O₃(0001)", "note": "1s of surface O bonded to 3 Al, and to Zr of the species; the mean of 2 at 0.10 and 1 at 0.72 in r²SCAN; its own record has a doubt; its sort is unchecked against measurements", "r²SCAN": 0.31, "HSE06": 0.35, "PBEsol": 0.28}, {"member": "bare monoclinic ZrO₂(-111)", "note": "3d5/2 of surface Zr bonded to 6 O, and to N of the species; its own record has a doubt; its sort is unchecked against measurements", "r²SCAN": -0.02, "HSE06": -0.01, "PBEsol": -0.04}, {"member": "bare monoclinic HfO₂(-111)", "note": "4f7/2 of surface Hf bonded to 6 O, and to N of the species; its sort is unchecked against measurements", "r²SCAN": -0.23, "HSE06": -0.23, "PBEsol": -0.22}], "agreement": {"margin": 0.1, "all methods": {"on_each_member's_sign": {"agree": 3, "disagree": 0, "too_close_to_tell": 1}, "on_each_pair's_order": {"agree": 6, "disagree": 0}}, "HSE06 against r²SCAN": {"on_each_member's_sign": {"agree": 3, "disagree": 0, "too_close_to_tell": 1}, "on_each_pair's_order": {"agree": 6, "disagree": 0}, "mean_difference": 0.025, "mean_absolute_difference_as_percent_of_the_mean_size": 9.7, "mean_absolute_difference_in_changes_between_members_as_percent_of_their_mean_size": 7.4}, "PBEsol against r²SCAN": {"on_each_member's_sign": {"agree": 3, "disagree": 0, "too_close_to_tell": 1}, "on_each_pair's_order": {"agree": 6, "disagree": 0}, "mean_difference": -0.0175, "mean_absolute_difference_as_percent_of_the_mean_size": 8.7, "mean_absolute_difference_in_changes_between_members_as_percent_of_their_mean_size": 5.3}}}]}